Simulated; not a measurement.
{"formula": "C18H12F4I2N2", "space_group": "P-1", "property": "electric field gradients and quadrupole couplings", "method": {"name": "r²SCAN+rVV10", "program": "dft", "known_error": "In our tests on 74 crystals, 83 quadrupole couplings of various elements lay typically 10% from the measured ones, and within 25% four times in five, though small ones can be far off."}, "notes": ["The gradients are for atoms at rest. Vzz is the tensor's principal value of largest size. A coupling is the size of eQVzz/h, for the isotope's tabulated quadrupole moment Q (Stone, IAEA, INDC(NDS)-0833, 2021). A site's number counts its element's sites in the structure's order.", "Spin–orbit coupling is left out, which can move the gradients at and beside I. In our tests it moved some heavy elements' by next to nothing, and Bi's in Bi₂Se₃ by over half.", "Our tests had no ²H, and no ¹⁴N in a molecule. Where water or a CH₃, NH₃ or NH₄ group turns, a measured coupling is an average, and can be far smaller.", "The remaining notes are on the crystal's structure and ground state.", "In a crystal of molecules, the gap in r²SCAN+rVV10 was typically 35 to 45% narrower than by G₀W₀ in our tests."], "structure": {"cell": {"a": 4.995, "b": 9.393, "c": 10.37, "alpha": 64.88, "beta": 84.18, "gamma": 88.76}, "sites": [["C", "2i", 0.0198, 0.2216, 0.3772], ["C", "2i", 0.0063, 0.4626, 0.1875], ["C", "2i", 0.063, 0.0434, 0.8568], ["C", "2i", 0.1386, 0.8812, 0.0959], ["C", "2i", 0.2053, 0.9222, 0.9514], ["C", "2i", 0.2136, 0.4947, 0.7452], ["C", "2i", 0.2006, 0.7459, 0.5479], ["C", "2i", 0.3218, 0.6006, 0.6093], ["C", "2i", 0.4498, 0.444, 0.4701], ["H", "2i", 0.1211, 0.1102, 0.4227], ["H", "2i", 0.0948, 0.5428, 0.0818], ["H", "2i", 0.301, 0.3804, 0.799], ["H", "2i", 0.2763, 0.8324, 0.4423], ["H", "2i", 0.2952, 0.5027, 0.399], ["H", "2i", 0.3569, 0.3389, 0.5583], ["N", "2i", 0.1223, 0.3233, 0.2473], ["I", "2i", 0.4978, 0.8031, 0.874], ["F", "2i", 0.1128, 0.0873, 0.7153], ["F", "2i", 0.2746, 0.7694, 0.1944]], "relaxed_in": "r²SCAN+rVV10", "starting_structure": "a measured one from the Crystallography Open Database"}, "values": {"sites": {"C1": {"Vzz_1e21_V_per_m2": 2.9, "asymmetry": 0.63}, "C2": {"Vzz_1e21_V_per_m2": 2.98, "asymmetry": 0.69}, "C3": {"Vzz_1e21_V_per_m2": 4.11, "asymmetry": 0.56}, "C4": {"Vzz_1e21_V_per_m2": 4.16, "asymmetry": 0.54}, "C5": {"Vzz_1e21_V_per_m2": -1.35, "asymmetry": 0.22}, "C6": {"Vzz_1e21_V_per_m2": 2.79, "asymmetry": 0.1}, "C7": {"Vzz_1e21_V_per_m2": 2.75, "asymmetry": 0.12}, "C8": {"Vzz_1e21_V_per_m2": 3.86, "asymmetry": 0.17}, "C9": {"Vzz_1e21_V_per_m2": -1.01, "asymmetry": 0.72}, "H1": {"Vzz_1e21_V_per_m2": 2.81, "asymmetry": 0.08, "isotope": "2H", "quadrupole_coupling_size_MHz": 0.194, "highest_NQR_line_MHz": 0.15}, "H2": {"Vzz_1e21_V_per_m2": 2.78, "asymmetry": 0.07, "isotope": "2H", "quadrupole_coupling_size_MHz": 0.192, "highest_NQR_line_MHz": 0.147}, "H3": {"Vzz_1e21_V_per_m2": 2.84, "asymmetry": 0.06, "isotope": "2H", "quadrupole_coupling_size_MHz": 0.196, "highest_NQR_line_MHz": 0.15}, "H4": {"Vzz_1e21_V_per_m2": 2.85, "asymmetry": 0.07, "isotope": "2H", "quadrupole_coupling_size_MHz": 0.197, "highest_NQR_line_MHz": 0.151}, "H5": {"Vzz_1e21_V_per_m2": 2.71, "asymmetry": 0.02, "isotope": "2H", "quadrupole_coupling_size_MHz": 0.187, "highest_NQR_line_MHz": 0.141}, "H6": {"Vzz_1e21_V_per_m2": 2.72, "asymmetry": 0.04, "isotope": "2H", "quadrupole_coupling_size_MHz": 0.188, "highest_NQR_line_MHz": 0.143}, "N": {"Vzz_1e21_V_per_m2": -7.96, "asymmetry": 0.24, "isotope": "14N", "quadrupole_coupling_size_MHz": 3.93, "highest_NQR_line_MHz": 3.18}, "I": {"Vzz_1e21_V_per_m2": 134, "asymmetry": 0.07, "Vzz_axis": "towards a neighbouring C", "isotope": "127I", "quadrupole_coupling_size_MHz": 2229, "highest_NQR_line_MHz": 668}, "F1": {"Vzz_1e21_V_per_m2": 28.1, "asymmetry": 0.16}, "F2": {"Vzz_1e21_V_per_m2": 28.1, "asymmetry": 0.14}}}, "ground_state": {"method": "r²SCAN+rVV10", "program": "dft", "energy_above_hull_meV_per_atom": 343, "magnetic_order": "none"}, "notes_on_the_results": {"notes": ["By Löwdin's projections, I's p orbital along the axis of Vzz holds 0.97 electrons, and the two across it 1.94 each on average. These counts move charge from anions to cations, so they compare only between sites with like neighbours, and to about 0.03 electron. In our tests such counts followed large changes of a gradient, but not always those of about 10%.", "The remaining notes are on the crystal's structure and ground state.", "Its volume ends 8% smaller than in the measured structure from which it began. The calculation leaves out thermal and zero-point expansion."]}, "run_times": {"this_property": ["r²SCAN+rVV10 single point with electric field gradients (38 atoms, 96 k-points): 18 s on 16 vCPUs (AMD EPYC).", "r²SCAN+rVV10 single point (38 atoms, 96 k-points): 28 s on 16 vCPUs (AMD EPYC).", "Together these used 12 vCPU-minutes."]}}